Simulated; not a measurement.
{"formula": "BaLa2Te4", "space_group": "Cmcm", "property": "surface energy and band edges", "of": {"face": "(0 0 1)", "terminations": ["Te, with La at 0.80 Å beneath it as cut", "BaTe, with Te at 2.06 Å beneath it as cut"]}, "method": {"name": "r²SCAN+rVV10 on a slab, with HSE06 for the band edges that are marked so", "program": "dft", "known_error": "In our tests on ten faces, ionisation energies were on average 0.4 eV off in HSE06 and 0.8 in r²SCAN, and up to 1.1 and 1.7 too low (MgO), and seven faces' affinities 0.3 and 0.4 eV off on average, and up to 0.9 and 1.2; the surface energy is untested."}, "notes": ["The band edges are the crystal's own, and leave out the face's states in the gap, which either side may hold.", "The slab's two sides differ, so its energy and stress are their means, and any pair of numbers is in the order of the terminations.", "The slab is bare and stoichiometric. A learned potential (PET-OMat) chose its cut and starting positions, from which r²SCAN+rVV10 relaxed it, with its middle held. A reconstruction may have been missed.", "The remaining notes are on the crystal's structure and ground state.", "Without spin–orbit coupling, a narrow gap in r²SCAN+rVV10 of a compound of Sb, Te, Hg or Tl can be too wide as well as too narrow.", "With spin–orbit coupling a gap in r²SCAN+rVV10 is usually too narrow, so it needn't be nearer the real one than the gap without."], "structure": {"cell": {"a": 4.644, "b": 15.161, "c": 15.645}, "sites": [["Ba", "4c", 0, 0.1117, 0.25], ["La", "8f", 0, 0.3654, 0.0671], ["Te", "4a", 0, 0, 0], ["Te", "4c", 0, 0.4468, 0.25], ["Te", "8f", 0, 0.2707, 0.6182]], "relaxed_in": "r²SCAN+rVV10", "starting_structure": "a calculated one from the Alexandria database", "slab": {"atoms": 28, "thickness_A": 31.3, "surface_cell": {"a": 4.64, "b": 7.93, "gamma": 73.0}}}, "values": {"mean_surface_energy_J_per_m2": 0.49, "ionisation_energy_eV": [5.21, 5.12], "electron_affinity_eV": [4.14, 4.05], "ionisation_energy_hse06_eV": [5.35, 5.28], "electron_affinity_hse06_eV": [4.05, 3.98], "filled_surface_states_above_valence_top_eV": 0.21, "mean_tensile_surface_stress_averaged_over_directions_N_per_m": -0.3, "outer_atoms_move_out_from_slab_middle_A": [{"Te": -0.03}, {"Ba": -0.54, "Te": 0.08}]}, "ground_state": {"method": "r²SCAN+rVV10", "program": "dft", "energy_above_hull_meV_per_atom": 46, "magnetic_order": "none"}, "notes_on_the_results": {"notes": ["The cut breaks 5.7 Ba–Te (3.58 Å) and 2.8 La–Te (3.12 Å) bonds per nm², besides 2.8 Ba–Te (4.26 Å) contacts, for the two new faces together.", "The values leave out spin–orbit coupling, which takes the crystal's gap from 1.07 to 0.88 eV, and can move both band edges.", "Another cut of this face gives 0.55 J/m².", "The remaining notes are on the crystal's structure and ground state.", "The crystal lies 46 meV per atom above another structure of this formula, one built by analogy in space group I-42d."]}, "run_times": {"this_property": ["The learned potential PET-OMat, first guess at the structure, which DFT may not use (14 atoms): 8 s on 4 vCPUs (Intel Xeon).", "The learned potential PET-OMat, screening and relaxations of candidate slabs, 3 runs (at most 128 atoms): from 78 s (1 face) to 6.5 min (13 faces) on 16 vCPUs (AMD EPYC), summing to 9.1 min.", "r²SCAN+rVV10 single point, 15 runs: from 17 s (14 atoms, 44 k-points) to 4.0 min (112 atoms, 4 k-points, cell with vacuum) on 16 vCPUs (Intel Xeon), summing to 14 min.", "r²SCAN+rVV10 single point, 3 runs (14 atoms): from 33 s (16 k-points, cell with vacuum) to 41 s (32 k-points) on 4 vCPUs (Intel Xeon), summing to 1.8 min.", "r²SCAN+rVV10 relaxation in a fixed cell, 8 runs (cell with vacuum): from 18 s (14 atoms, 16 k-points, 5 steps) to 4.5 min (112 atoms, 4 k-points, 7 steps) on 16 vCPUs (Intel Xeon), summing to 15 min.", "r²SCAN+rVV10 single point with band energies, 4 runs (cell with vacuum): from 1.9 min (28 atoms, 28 k-points, bands at 26 k-points) to 8.7 min (112 atoms, 4 k-points, bands at 12 k-points) on 16 vCPUs (Intel Xeon), summing to 22 min.", "r²SCAN+rVV10 single point with band energies, 2 runs (14 atoms, bands at 1 k-point): 17 s (12 k-points) and 37 s (48 k-points) on 4 vCPUs (Intel Xeon).", "HSE06 single point with band energies (14 atoms, 24 k-points, bands at 1 k-point): 24 s on 32 vCPUs (Intel Xeon).", "HSE06 single point, 4 runs (cell with vacuum): from 86 s (14 atoms, 16 k-points) to 3.4 min (28 atoms, 8 k-points) on 16 vCPUs (Intel Xeon), summing to 8.7 min.", "Together these used 19 vCPU-hours.", "These runs were for 4 cuts of its faces together."]}}